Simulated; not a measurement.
{"title": "HF breaking the Si–O back bond of (*O)₂SiF₂, on amorphous SiO₂ with 4.1 OH per nm², at site 2", "sort": "cleavage of a back bond", "process": "chemical etching, by neutral molecules or atoms in a vacuum, with no ions, light or solvent", "equation": "(*O)₂SiF₂ + HF(g) → (*O)SiF₃ + *OH", "notation": "A star marks an atom that is bound to the rest of the solid, a dot a dangling bond, and (g) one molecule or atom in the gas.", "surface": "amorphous SiO₂ with 4.1 OH per nm². On the reacting Si atom, F and F took the place of OH and OH. The values are those of this slab's site 2 alone, and a glass's other sites can differ widely, even with the same formula.", "molecules": ["HF, hydrogen fluoride"], "series": [{"series": "A molecule breaks one of a surface atom's bonds (the proton's relay: none; the surface: amorphous SiO₂ with 4.1 OH per nm²; the site: 2; the bond: to *O (a back bond); the atom's end groups: F₂; the atom's bonds to the solid: 2)", "what_changes": "the etchant", "here": "HF"}, {"series": "A molecule breaks one of a surface atom's bonds (the etchant: HF; the surface: amorphous SiO₂ with 4.1 OH per nm²; the site: 2; the bond: to *O (a back bond); the atom's end groups: F₂; the atom's bonds to the solid: 2)", "what_changes": "the proton's relay", "here": "none"}, {"series": "A molecule breaks one of a surface atom's bonds (the etchant: HF; the proton's relay: none; the surface: amorphous SiO₂ with 4.1 OH per nm²; the site: 2; the bond: to *O (a back bond); the atom's bonds to the solid: 2)", "what_changes": "the atom's end groups", "here": "F₂"}, {"series": "A molecule breaks one of a surface atom's bonds (the etchant: HF; the proton's relay: none; the atom's end groups: F₂; the atom's bonds to the solid: 2; the kind of bond: one to the solid)", "what_changes": "the surface and its site", "here": "amorphous SiO₂ with 4.1 OH per nm²; site 2; (*O)₂SiF₂; bond to *O (a back bond)"}, {"series": "A molecule breaks one of a surface atom's bonds (the etchant: HF; the proton's relay: none; the surface: amorphous SiO₂ with 4.1 OH per nm²; the site: 2; the atom's end groups at first: F₂; the kind of bond: one to the solid; the earlier steps' gas: HF)", "what_changes": "the number of earlier steps on that atom", "here": "0, (*O)₂SiF₂, bond to *O (a back bond)"}], "method": {"slab": "The slab was cut from a glass that the learned potential PET-MAD-S 1.6 quenched from the melt, and that r²SCAN+rVV10 relaxed to zero stress. Its lower part is held, and the cut bonds there are capped with H or OH. That potential chose which silanols to condense, and annealed the top, and r²SCAN+rVV10 then chose among several forms. For this record DFT relaxed all but the 34 held atoms of the slab's 99 (Si₂₉H₁₀O₅₈F₂), in a periodic cell of 12.05 by 12.04 Å at 91° (1.45 nm²) that is 25 Å high.", "dft": "Plane-wave PAW DFT, with a cutoff of 570 eV (around which the plane waves fade out), the Γ point alone, Gaussian smearing of 0.01 eV and a dipole correction. Each gas is one molecule in a box, at the same cutoff. Structures were converged on r²SCAN+rVV10's own forces, to 0.03 eV/Å unless a doubt says otherwise, by our optimiser, in which a learned potential only chooses the next point. Each energy is then a single point with a search for lower electronic states, magnetic ones included. The values in HSE06-D3(BJ), rev-vdW-DF2, RPBE and ωB97M-V are such single points on r²SCAN+rVV10's structures, and not those methods' own minima or saddles. RPBE has no dispersion term, so can put a state that dispersion binds, as it does a large adsorbed molecule, far too high.", "search": "Paths were searched with the potential PET-MAD (PET-MAD-S 1.6, learned from r²SCAN without spin), with D3(BJ) added. From 2 choices of reacting atoms it relaxed 179 poses with the bonds half made, tried to climb from 26 of them to saddles, and drove the bonds from 16 other starts, and found 31 paths, repeats included. 5 of the lowest paths were then tried in DFT. The record gives one that runs downhill from the gas if there is one, and otherwise the lowest, preferring those without side reactions. Each saddle has a negative curvature in DFT, and was followed down on both sides. A lower path, or another reaction altogether, may exist. Any barrier between the gas and the path's start wasn't searched for in DFT. Beside those counts, a second search from 39 new starts, with another learned potential, offered DFT two further paths. The path that is given came from it. The lowest product was also sought by a second search, from new starts. DFT also relaxed 2 adsorbed forms that an earlier search had met on this surface, for this step or another, or that were built from a like step's. That gave the adsorbed complex.", "clusters": "A value “on a cluster” is the slab's in ωB97M-V, plus the named method's less ωB97M-V's on H5F3O2Si2, which is cut from each structure around the reacting atoms, with H on its 4 cut bonds. A gas is its own cluster. Those runs are the DFT code's, all-electron and scalar-relativistic, with the functionals in x2c-TZVPPall with added diffuse functions, and with no counterpoise correction. CCSD(T) is on restricted Hartree–Fock orbitals, with a frozen core and frozen natural orbitals, in x2c-TZVPPall, and MP2 adds the step to x2c-QZVPPall with diffuse functions, without extrapolating. Whatever the cluster leaves out, such as most of a molecule's binding by dispersion, stays the hybrid's. As a test of the cut, the change from r²SCAN+rVV10 to ωB97M-V in the barrier differs by 0.06 eV between cluster and slab, or 5% of that value. The lowest product has a cluster of its own, around its reacting atoms and any other changed bonds, which is cut from the surface before the step too. No test of that cut is given.", "zero_point_terms": "They are harmonic, from the vibrations of 8 atoms at and around the reacting bonds, with all the others held.", "warnings": "The optimiser's points go through the program's interface for dynamics, which can warn of a trajectory's energy whenever the search jumps to an unrelated structure. A real change of electronic state at a given structure shows against its single point, and is then listed as a doubt."}, "known_errors": ["Where 17 saddles from the same search were set against experiments, mostly for small molecules on silicon and metals, r²SCAN+rVV10's energy from the gas was off by 0.38 eV on average (70% of their mean size), and too low in 16. Against seven measured activation energies of eliminations from silanes, halodisilanes and germanes in the gas, r²SCAN+rVV10 with zero-point terms was off by 0.18 eV on average (8%), and missed our mark on the changes between like reactions (0.28 eV off, or about 100% of their mean size). On those molecules ωB97M-V (7%) and CCSD(T) (5%) met our marks. The highest step of one atom's removal didn't predict the measured activation energies of eight whole etches of Si and SiO₂, and missed our mark. Three of those, all by halogens or their atoms, had a stage for which no path to a stable product was found, and the other five were off by 0.8 eV on average (about 80%).", "In a random 44 steps with a whole barrier, a harder search from another seed moved that by a mean 0.04 eV (3%), and lowered no highest saddle by over 0.05 eV, but in two it found only a barrier 0.3 or 0.5 eV (5 or 48%) higher. Of eight with a partial or stray path, it lowered one by 1.05 eV (75% of those barriers' mean). Of 11 with no barrier, it gave a saddle in one. ", "Energies are electronic ones, extrapolated to no smearing, with no zero-point, thermal or entropy terms and no spin–orbit coupling. They hold for this slab and coverage, and the slab's size wasn't varied for this case."], "doubts": ["This is one patch of 1.5 nm² of one glass, whose sites differ from each other and from other patches'. It has strained small rings, and hollows about 5 Å deep."], "reacting_bonds": {"mechanism_searched": "The reacting Si atom gains F, and the O atom from which it parts gains H.", "site_and_mechanism": "directly", "bonds_to_form": ["Si72–F100", "O70–H101"], "bonds_to_break": ["F100–H101", "Si72–O70"]}, "outcome": "One saddle was found on the path.", "values": [{"quantity": "barrier", "definition": "The energy of the saddle less that of the adsorbed complex. The path itself starts 0.39 eV above the latter, and no barrier between those two was calculated.", "eV": {"r²SCAN+rVV10": 1.2, "CCSD(T) on a cluster": 1.36, "HSE06-D3(BJ)": 1.25, "rev-vdW-DF2": 1.16, "RPBE": 1.21, "ωB97M-V": 1.26}, "agreement": "The slab's 4 methods with dispersion span 0.10 eV, or 8% of r²SCAN+rVV10's value.", "zero_point_term_to_add_eV": {"r²SCAN+rVV10": -0.08}}, {"quantity": "saddle's energy from the gas", "definition": "The energy of the saddle less that of the reactants apart. It's negative where the saddle lies below the gas's level.", "eV": {"r²SCAN+rVV10": 0.44, "CCSD(T) on a cluster": 0.7, "HSE06-D3(BJ)": 0.58, "rev-vdW-DF2": 0.48, "RPBE": 0.84, "ωB97M-V": 0.58}, "agreement": "The slab's 4 methods with dispersion agree on the sign, and span 0.14 eV, or 32% of r²SCAN+rVV10's value. RPBE, without dispersion, has the same sign as r²SCAN+rVV10.", "zero_point_term_to_add_eV": {"r²SCAN+rVV10": 0.01}}, {"quantity": "reverse barrier", "definition": "The energy of the saddle less that of the path's end.", "eV": {"r²SCAN+rVV10": 0.75, "CCSD(T) on a cluster": 0.95, "HSE06-D3(BJ)": 0.83, "rev-vdW-DF2": 0.71, "RPBE": 0.92, "ωB97M-V": 0.85}, "agreement": "The slab's 4 methods with dispersion span 0.14 eV, or 19% of r²SCAN+rVV10's value.", "zero_point_term_to_add_eV": {"r²SCAN+rVV10": -0.07}}, {"quantity": "adsorption energy", "definition": "The energy of the adsorbed complex less that of the reactants apart. It's negative where the gas binds, before it reacts. Only places near the reacting sites were searched.", "eV": {"r²SCAN+rVV10": -0.76, "CCSD(T) on a cluster": -0.66, "HSE06-D3(BJ)": -0.67, "rev-vdW-DF2": -0.68, "RPBE": -0.37, "ωB97M-V": -0.68}, "agreement": "The slab's 4 methods with dispersion agree on the sign, and span 0.09 eV, or 12% of r²SCAN+rVV10's value. RPBE, without dispersion, has the same sign as r²SCAN+rVV10.", "zero_point_term_to_add_eV": {"r²SCAN+rVV10": 0.08}}, {"quantity": "reaction energy", "definition": "The energy of the path's end less that of the reactants apart. It's negative where the step releases energy. The product is the minimum in which this path ends, and may not be the lowest.", "eV": {"r²SCAN+rVV10": -0.31, "CCSD(T) on a cluster": -0.25, "HSE06-D3(BJ)": -0.24, "rev-vdW-DF2": -0.23, "RPBE": -0.07, "ωB97M-V": -0.27}, "agreement": "The slab's 4 methods with dispersion agree on the sign, and span 0.08 eV, or 26% of r²SCAN+rVV10's value. RPBE, without dispersion, has the same sign as r²SCAN+rVV10.", "zero_point_term_to_add_eV": {"r²SCAN+rVV10": 0.08}}, {"quantity": "reaction energy to the lowest product found", "definition": "The same equation's energy, to the lowest product of a separate search over sites and conformers, which a learned potential proposed and DFT relaxed. No path to that product was calculated. This case's series take this value. Its route or site: directly. In it O60 is bonded to H101 and Si46; Si72 is bonded to F98, F100, F99 and O70; F100 is bonded to Si72; H101 is bonded to O60.", "eV": {"r²SCAN+rVV10": -0.53, "CCSD(T) on a cluster": -0.45, "HSE06-D3(BJ)": -0.48, "rev-vdW-DF2": -0.53, "RPBE": -0.58, "ωB97M-V": -0.48}, "agreement": "The slab's 4 methods with dispersion agree on the sign, and span 0.05 eV, or 9% of r²SCAN+rVV10's value. RPBE, without dispersion, has the same sign as r²SCAN+rVV10."}], "rate_constants": {"about": "log₁₀ of rates in s⁻¹ over one saddle at one site, by harmonic transition-state theory. Each takes its method's energies, and r²SCAN+rVV10's quantum vibrations of the atoms that the zero-point terms cover, with those under 50 cm⁻¹ raised to that. The spread is that of the methods with dispersion. It isn't the whole error, since tunnelling, other paths, anharmonic motion and the other atoms' entropy are left out. None is given where a barrier is too low for the theory, or from a molecule that the method binds by under 3kT. They haven't been checked against measurements, and aren't rates of growth or etching.", "tables": [{"of": "From the gas over the saddle. It's for a free site and an ideal gas at 1 Torr, and holds while adsorbed molecules mostly desorb again. None is given where they would mostly fill the site.", "rates": [{"celsius": 250, "log10_per_second": {"r²SCAN+rVV10": -1.7, "CCSD(T) on a cluster": -4.2, "HSE06-D3(BJ)": -3.0, "rev-vdW-DF2": -2.1, "RPBE": -5.6, "ωB97M-V": -3.0}, "spread_in_decades": 2.5}, {"celsius": 600, "log10_per_second": {"r²SCAN+rVV10": 0.0, "CCSD(T) on a cluster": -1.5, "HSE06-D3(BJ)": -0.8, "rev-vdW-DF2": -0.2, "RPBE": -2.3, "ωB97M-V": -0.8}, "spread_in_decades": 1.5}]}, {"of": "From the adsorbed complex over the saddle. The molecule can desorb instead, so this doesn't rank gases by how readily they react.", "rates": [{"celsius": 25, "log10_per_second": {"r²SCAN+rVV10": -6.6, "CCSD(T) on a cluster": -9.2, "HSE06-D3(BJ)": -7.5, "rev-vdW-DF2": -5.9, "RPBE": -6.7, "ωB97M-V": -7.5}, "spread_in_decades": 3.3}, {"celsius": 250, "log10_per_second": {"r²SCAN+rVV10": 1.6, "CCSD(T) on a cluster": 0.1, "HSE06-D3(BJ)": 1.1, "rev-vdW-DF2": 2.0, "RPBE": 1.5, "ωB97M-V": 1.1}, "spread_in_decades": 1.9}, {"celsius": 600, "log10_per_second": {"r²SCAN+rVV10": 6.0, "CCSD(T) on a cluster": 5.1, "HSE06-D3(BJ)": 5.7, "rev-vdW-DF2": 6.2, "RPBE": 5.9, "ωB97M-V": 5.6}, "spread_in_decades": 1.1}]}, {"of": "Backwards from the path's end over the saddle.", "rates": [{"celsius": 25, "log10_per_second": {"r²SCAN+rVV10": 0.4, "CCSD(T) on a cluster": -2.8, "HSE06-D3(BJ)": -0.8, "rev-vdW-DF2": 1.1, "RPBE": -2.3, "ωB97M-V": -1.2}, "spread_in_decades": 3.9}, {"celsius": 250, "log10_per_second": {"r²SCAN+rVV10": 5.3, "CCSD(T) on a cluster": 3.4, "HSE06-D3(BJ)": 4.6, "rev-vdW-DF2": 5.7, "RPBE": 3.7, "ωB97M-V": 4.3}, "spread_in_decades": 2.3}, {"celsius": 600, "log10_per_second": {"r²SCAN+rVV10": 7.8, "CCSD(T) on a cluster": 6.7, "HSE06-D3(BJ)": 7.4, "rev-vdW-DF2": 8.1, "RPBE": 6.9, "ωB97M-V": 7.3}, "spread_in_decades": 1.4}]}]}, "notes": ["The search met a form of the surface 0.02 eV below the one that it began from, and energies count from the lower. A state that doesn't share that form may be too high by about as much.", "Where two minima follow each other on the path, the saddle between them wasn't located. They can differ in conformation or in bonding.", "Si72–O70 parted between intermediate 1 and the path's end, along a rough scan that rose by 0.01 eV at most and stayed below the highest saddle."], "states": {"about": "All of these are r²SCAN+rVV10's, unless a key names another method. An atom's number is its place in the cell, and a bonded neighbour is any atom within about 1.3 times the sum of the covalent radii, which at a saddle can be a mere contact. Energies count from the surface before the step, with any arriving gas far away. An imaginary wavenumber is from DFT's curvature along a direction that the optimiser's model gave, so its size is a lower limit. Stiff vibrations are the harmonic ones above 1300 cm⁻¹, of the atoms around the reacting bonds alone. A slab's gap and edges are those of the whole thin slab at its k-points, surface states and underside included, so they aren't the material's own. Where a molecule has no bound empty level, its LUMO is a state of its box. The dipole is the whole cell's, and is positive where its positive end is on top.", "in_order": [{"state": "the surface before the step", "is": "a minimum", "lengths_Å": {"Si72–O70": 1.61}, "bonded_neighbours_Å": {"O70": "Si72 1.61, Si79 1.63", "Si72": "F99 1.58, F98 1.58, O60 1.59, O70 1.61"}, "bader_charges_e": {"O70": -1.67, "Si72": 3.38}, "gap_eV": {"r²SCAN+rVV10": 6.33, "HSE06-D3(BJ)": 7.45}, "band_edges_from_the_vacuum_eV": {"r²SCAN+rVV10": {"highest_filled": -8.3, "lowest_empty": -1.97}, "HSE06-D3(BJ)": {"highest_filled": -9.22, "lowest_empty": -1.78}}, "dipole_e_Å": -0.55, "angles_deg": {"Si72–O70–Si79": 125}}, {"state": "the arriving gas", "is": "a molecule of HF", "lengths_Å": {"F100–H101": 0.92}, "stiff_vibrations_per_cm": [4095], "bonded_neighbours_Å": {"F100": "H101 0.92", "H101": "F100 0.92"}, "bader_charges_e": {"F100": -0.72, "H101": 0.72}, "homo_lumo_gap_eV": {"r²SCAN+rVV10": 9.73, "HSE06-D3(BJ)": 10.74}}, {"state": "the adsorbed complex", "is": "a minimum off the path, the lowest that was found with the gas whole, which may lie at another site", "energy_eV": -0.76, "lengths_Å": {"F100–H101": 0.96, "H101–O94": 1.6, "F100–H97": 1.96}, "stiff_vibrations_per_cm": [3195], "bonded_neighbours_Å": {"O94": "H95 0.96, Si74 1.64", "H97": "O96 0.97", "F100": "H101 0.96", "H101": "F100 0.96"}, "bader_charges_e": {"O94": -1.43, "H97": 0.65, "F100": -0.78, "H101": 0.74, "sum over the atoms from the gas": -0.04}, "gap_eV": {"r²SCAN+rVV10": 6.46, "HSE06-D3(BJ)": 7.6}, "dipole_e_Å": -0.68}, {"state": "the path's start", "is": "a minimum", "energy_eV": -0.37, "lengths_Å": {"Si72–F100": 3.51, "O70–H101": 1.57, "F100–H101": 0.95, "Si72–O70": 1.63}}, {"state": "the saddle", "is": "a saddle", "energy_eV": 0.44, "lengths_Å": {"Si72–F100": 2.0, "O70–H101": 1.12, "F100–H101": 1.26, "Si72–O70": 1.72}, "angles_deg": {"H101–F100–Si72": 72, "O70–Si72–F100": 70, "F100–H101–O70": 130, "Si72–O70–H101": 88}, "imaginary_wavenumber_per_cm": 627, "stiff_vibrations_per_cm": [2074], "bonded_neighbours_Å": {"O70": "H101 1.12, Si79 1.68, Si72 1.72", "Si72": "F99 1.58, F98 1.61, F100 2.00, O60 1.60, O70 1.72", "F100": "H101 1.26, Si72 2.00", "H101": "O70 1.12, F100 1.26"}, "bader_charges_e": {"O70": -1.59, "Si72": 3.37, "F100": -0.8, "H101": 0.69, "sum over the atoms from the gas": -0.11}, "gap_eV": {"r²SCAN+rVV10": 6.22, "HSE06-D3(BJ)": 7.34}, "dipole_e_Å": -0.44}, {"state": "intermediate 1", "is": "a minimum", "energy_eV": -0.05, "lengths_Å": {"Si72–F100": 1.66, "O70–H101": 0.97, "F100–H101": 2.09, "Si72–O70": 1.84}}, {"state": "the path's end", "is": "a minimum", "energy_eV": -0.31, "lengths_Å": {"Si72–F100": 1.58, "O70–H101": 0.96, "F100–H101": 2.79, "Si72–O70": 2.81}, "stiff_vibrations_per_cm": [3842], "bonded_neighbours_Å": {"O70": "H101 0.96, Si79 1.63", "Si72": "F98 1.57, F99 1.57, F100 1.58, O60 1.60", "F100": "Si72 1.58", "H101": "O70 0.96"}, "bader_charges_e": {"O70": -1.44, "Si72": 3.39, "F100": -0.86, "H101": 0.62, "sum over the atoms from the gas": -0.24}, "gap_eV": {"r²SCAN+rVV10": 6.38, "HSE06-D3(BJ)": 7.49}, "dipole_e_Å": -0.37}]}, "structures": {"about": "Positions in Å of the reacting groups and the atoms that hold them, with the vacuum along +z. The minima and saddles are r²SCAN+rVV10's. The slab is periodic in its plane, so two bonded atoms may be printed a cell apart.", "the path's start": "O60 8.02 5.94 13.03; O70 9.75 6.63 14.96; Si72 8.60 5.59 14.47; Si79 11.39 6.37 14.91; F98 9.32 4.20 14.48; F99 7.44 5.62 15.52; F100 9.30 9.03 14.37; H101 9.44 8.15 14.70", "the saddle": "O60 7.99 5.93 13.01; O70 9.84 6.74 15.08; Si72 8.46 5.87 14.54; Si79 11.48 6.37 14.98; F98 9.24 4.46 14.60; F99 7.35 5.61 15.63; F100 8.01 7.81 14.74; H101 9.23 7.67 15.03", "the path's end": "O60 7.79 5.96 13.09; O70 9.70 7.43 14.65; Si72 7.31 5.96 14.61; Si79 11.15 6.70 14.83; F98 8.34 5.21 15.53; F99 5.95 5.18 14.78; F100 7.03 7.38 15.22; H101 9.64 8.33 14.96"}, "run_times": ["r²SCAN+rVV10 relaxation, with the learned potential PET-MAD choosing the steps, 13 runs (99 to 101 atoms): 35 to 216 s each on 16 vCPUs (AMD EPYC, AMD EPYC 9755, Intel Xeon).", "r²SCAN+rVV10 single point, with a search for lower electronic states, 17 runs (99 to 101 atoms): 40 to 96 s each on 16 vCPUs (AMD EPYC, AMD EPYC 9755, Intel Xeon).", "search for the lowest product with the learned potential PET-MAD and D3(BJ) (101 atoms): 394 s on 16 vCPUs (Intel Xeon).", "search for the step's paths with the learned potential PET-MAD and D3(BJ) (101 atoms): 3,132 s on 16 vCPUs (AMD EPYC).", "starts for a second search with the learned potential PET-MAD and D3(BJ) (101 atoms): 418 s on 8 vCPUs (AMD EPYC).", "searches for saddles and their ends with a learned potential, and not DFT (101 atoms): 20 s on one shared H100.", "single points on a second search's paths with the learned potential PET-MAD and D3(BJ) (101 atoms): 236 s on 4 vCPUs (AMD EPYC).", "r²SCAN+rVV10 relaxation of a molecule in the DFT code, with the learned potential PET-MAD choosing the steps (2 atoms): 11 s on 8 vCPUs (AMD EPYC).", "r²SCAN+rVV10 single point of a molecule in the DFT code, with a search for lower electronic states (2 atoms): 17 s on 8 vCPUs (AMD EPYC).", "r²SCAN+rVV10 search for saddles and their ends in the DFT code, with the learned potential PET-MAD choosing the steps (101 atoms): 1,206 s on 16 vCPUs (AMD EPYC).", "first guesses at the step's saddles with the learned potential PET-MAD and D3(BJ) (101 atoms): 273 s on 16 vCPUs (Intel Xeon).", "relaxations with a learned potential, and not DFT (101 atoms): 42 s on one shared H100.", "checks of the proposed structures with the learned potential PET-MAD and D3(BJ) (101 atoms): 25 s on 8 vCPUs (Intel Xeon).", "rev-vdW-DF2 single point, with a search for lower electronic states, 2 runs (99 to 101 atoms): 46 to 73 s each on 16 vCPUs (AMD EPYC, AMD EPYC 9755).", "RPBE single point, with a search for lower electronic states, 2 runs (99 to 101 atoms): 31 to 48 s each on 16 vCPUs (AMD EPYC, AMD EPYC 9755).", "HSE06-D3(BJ) single point, with a search for lower electronic states (101 atoms): 19 s on one H200.", "ωB97M-V single point, with a search for lower electronic states (101 atoms): 31 s on one H200.", "rev-vdW-DF2 single point of a molecule in the DFT code, with a search for lower electronic states (2 atoms): 9 s on 8 vCPUs (AMD EPYC).", "RPBE single point of a molecule in the DFT code, with a search for lower electronic states (2 atoms): 6 s on 8 vCPUs (AMD EPYC).", "HSE06-D3(BJ) single point of a molecule in the DFT code, with a search for lower electronic states (2 atoms): 12 s on 8 vCPUs (AMD EPYC).", "ωB97M-V single point of a molecule in the DFT code, with a search for lower electronic states (2 atoms): 30 s on 8 vCPUs (AMD EPYC).", "HSE06-D3(BJ) single point, with a search for lower electronic states (99 atoms): 13 s on one H100.", "ωB97M-V single point, with a search for lower electronic states (99 atoms): 23 s on one H100.", "rev-vdW-DF2 single points on 3 structures in the DFT code, with a search for lower electronic states (101 atoms): 206 s on 16 vCPUs (AMD EPYC 9755).", "RPBE single points on 3 structures in the DFT code, with a search for lower electronic states (101 atoms): 135 s on 16 vCPUs (AMD EPYC 9755).", "HSE06-D3(BJ) single points on 3 structures in the DFT code, with a search for lower electronic states (101 atoms): 38 s on one H100.", "ωB97M-V single points on 3 structures in the DFT code, with a search for lower electronic states (101 atoms): 67 s on one H100.", "r²SCAN+rVV10 force constants by finite differences in the DFT code, 4 runs (99 to 101 atoms): 346 to 877 s each on 16 vCPUs (AMD EPYC, AMD EPYC 9755).", "r²SCAN+rVV10 force constants by finite differences in the DFT code (2 atoms): 25 s on 8 vCPUs (AMD EPYC).", "single points of a molecule or a capped cluster in HSE06-D3(BJ), ωB97M-V, r²SCAN+rVV10, in a triple-zeta basis, in the DFT code, 7 runs (2 to 12 atoms): 3 to 13 s each on 8 vCPUs (AMD EPYC, AMD EPYC 9755, Intel Xeon).", "CCSD(T) of a molecule or a capped cluster in a triple-zeta basis, with MP2 in a quadruple-zeta one, in the DFT code, 6 runs (10 to 12 atoms): 22 to 82 s each on 16 vCPUs (AMD EPYC, AMD EPYC 9755, Intel Xeon).", "CCSD(T) of a molecule or a capped cluster in a triple-zeta basis, with MP2 in a quadruple-zeta one, in the DFT code (2 atoms): 4 s on 8 vCPUs (AMD EPYC)."]}